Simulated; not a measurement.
{"series": "On CrF₃(01-12) at its fivefold site, one Cr atom takes one hfac after another", "what_changes": "their number", "about": "These values are gathered from the members' own records, and the series may have further members that aren't given here. A pair of members is compared in the methods that have both. The methods disagree on it if two put it in opposite orders, each by more than any stated margin, and it's otherwise too close to tell if one is within that margin. Signs are counted likewise. A percentage is null where the mean size is within the margin. Agreement between methods doesn't show that they're right.", "quantities": [{"quantity": "the energy to take up the last ligand from its acid, in eV", "methods_and_checks": ["A model of a step in thermal atomic layer etching. Materials and reagents are varied systematically, so this pair needn't be a known or workable etch. Each value is the energy of its equation's right side less the left, so a large positive one is a very unfavourable step. What isn't in square brackets is a gas. Each gas is the one written molecule, though some would condense or form dimers, as those of Al and Ga do strongly. Plane-wave PAW DFT, with no zero-point terms. Learned potentials proposed the structures, r²SCAN+rVV10 converged them, and any other method is a single point on those. RPBE has no dispersion term, so can put a state that dispersion binds, as it does a large adsorbed molecule, far too high. This sort missed our check against the temperatures at which chlorosilanes and TiCl₄ begin to etch fluoride powders, which tests only an order. Over 17 cases, the energy of an atom's whole removal from one flat face in r²SCAN+rVV10 put 28 of 38 like pairs (74%) in the measured order, where the mark was 75% and chance gives 50%. Those cases rest on seven slabs, and no other ligand or sort of surface was tested. With two or more ligands on the atom, one search alone can miss a far lower form. "], "members": [{"member": "1", "note": "[surface] + Hhfac → [Cr with 1 hfac] + HF. hfac is hexafluoroacetylacetonate. HSE06-D3(BJ) and rev-vdW-DF2 are less sure here. Its own record lists a doubt.", "r²SCAN+rVV10": -1.61, "HSE06-D3(BJ)": -1.24, "rev-vdW-DF2": -1.24, "RPBE": 0.04, "ωB97M-V": -1.57}, {"member": "2", "note": "[Cr with 1 hfac] + Hhfac → [Cr with 2 hfac] + HF. hfac is hexafluoroacetylacetonate. By a learned potential, the surface with 2 hfac on its Cr atom and 2 F fewer is metastable by about 1.6 eV. HSE06-D3(BJ) and rev-vdW-DF2 are less sure here. Its own record lists a doubt.", "r²SCAN+rVV10": 0.25, "HSE06-D3(BJ)": 0.85, "rev-vdW-DF2": 0.45, "RPBE": 1.92, "ωB97M-V": 0.21}, {"member": "3", "note": "[Cr with 2 hfac] + Hhfac → [Cr with 3 hfac] + HF. With 3 hfac, the Cr atom has moved 3.0 Å from its site, and is already partly removed. hfac is hexafluoroacetylacetonate. By a learned potential, the surface with 3 hfac on its Cr atom and 3 F fewer is metastable by about 2.0 eV. HSE06-D3(BJ) and rev-vdW-DF2 are less sure here. Its own record lists a doubt.", "r²SCAN+rVV10": 1.18, "HSE06-D3(BJ)": 0.96, "rev-vdW-DF2": 0.96, "RPBE": 1.09, "ωB97M-V": 1.31}], "agreement": {"margin": 0.03, "all methods but RPBE": {"on_each_member's_sign": {"agree": 3, "disagree": 0}, "on_each_pair's_order": {"agree": 3, "disagree": 0}}, "all methods": {"on_each_member's_sign": {"agree": 2, "disagree": 1}, "on_each_pair's_order": {"agree": 2, "disagree": 1}}, "HSE06-D3(BJ) against r²SCAN+rVV10": {"on_each_member's_sign": {"agree": 3, "disagree": 0}, "on_each_pair's_order": {"agree": 3, "disagree": 0}, "mean_difference": 0.25, "mean_absolute_difference_as_percent_of_the_mean_size": 39.1, "mean_absolute_difference_in_changes_between_members_as_percent_of_their_mean_size": 29.4}, "rev-vdW-DF2 against r²SCAN+rVV10": {"on_each_member's_sign": {"agree": 3, "disagree": 0}, "on_each_pair's_order": {"agree": 3, "disagree": 0}, "mean_difference": 0.117, "mean_absolute_difference_as_percent_of_the_mean_size": 26.0, "mean_absolute_difference_in_changes_between_members_as_percent_of_their_mean_size": 21.1}, "ωB97M-V against r²SCAN+rVV10": {"on_each_member's_sign": {"agree": 3, "disagree": 0}, "on_each_pair's_order": {"agree": 3, "disagree": 0}, "mean_difference": 0.0433, "mean_absolute_difference_as_percent_of_the_mean_size": 6.9, "mean_absolute_difference_in_changes_between_members_as_percent_of_their_mean_size": 6.1}, "RPBE against r²SCAN+rVV10": {"on_each_member's_sign": {"agree": 2, "disagree": 1}, "on_each_pair's_order": {"agree": 2, "disagree": 1}, "mean_difference": 1.08, "mean_absolute_difference_as_percent_of_the_mean_size": 112.2, "mean_absolute_difference_in_changes_between_members_as_percent_of_their_mean_size": 63.1}}}, {"quantity": "the energy for the atom to leave with its ligands, in eV", "methods_and_checks": ["A model of a step in thermal atomic layer etching. Materials and reagents are varied systematically, so this pair needn't be a known or workable etch. Each value is the energy of its equation's right side less the left, so a large positive one is a very unfavourable step. What isn't in square brackets is a gas. Each gas is the one written molecule, though some would condense or form dimers, as those of Al and Ga do strongly. Plane-wave PAW DFT, with no zero-point terms. Learned potentials proposed the structures, r²SCAN+rVV10 converged them, and any other method is a single point on those. RPBE has no dispersion term, so can put a state that dispersion binds, as it does a large adsorbed molecule, far too high. This sort missed our check against the temperatures at which chlorosilanes and TiCl₄ begin to etch fluoride powders, which tests only an order. Over 17 cases, the energy of an atom's whole removal from one flat face in r²SCAN+rVV10 put 28 of 38 like pairs (74%) in the measured order, where the mark was 75% and chance gives 50%. Those cases rest on seven slabs, and no other ligand or sort of surface was tested. With two or more ligands on the atom, one search alone can miss a far lower form. "], "members": [{"member": "1", "note": "[Cr with 1 hfac] → [vacancy] + CrF₂(hfac). In r²SCAN+rVV10 the vacancy can heal by 1.5 eV. HSE06-D3(BJ) and rev-vdW-DF2 are less sure here. Its own record lists a doubt. ", "r²SCAN+rVV10": 7.2, "HSE06-D3(BJ)": 6.6, "rev-vdW-DF2": 5.71, "RPBE": 2.93}, {"member": "2", "note": "[Cr with 2 hfac] → [vacancy] + CrF(hfac)₂. By a learned potential, the surface with 2 hfac on its Cr atom and 2 F fewer is metastable by about 1.6 eV. In r²SCAN+rVV10 the vacancy can heal by 1.5 eV. HSE06-D3(BJ) and rev-vdW-DF2 are less sure here. Its own record lists a doubt. ", "r²SCAN+rVV10": 5.91, "HSE06-D3(BJ)": 4.76, "rev-vdW-DF2": 4.4, "RPBE": 0.42}, {"member": "3", "note": "[Cr with 3 hfac] → [vacancy] + Cr(hfac)₃. With 3 hfac, the Cr atom has moved 3.0 Å from its site, and is already partly removed. By a learned potential, the surface with 3 hfac on its Cr atom and 3 F fewer is metastable by about 2.0 eV. In r²SCAN+rVV10 the vacancy can heal by 1.5 eV. HSE06-D3(BJ) and rev-vdW-DF2 are less sure here. Its own record lists a doubt. ", "r²SCAN+rVV10": 3.59, "HSE06-D3(BJ)": 2.76, "rev-vdW-DF2": 2.39, "RPBE": -1.31}], "agreement": {"margin": 0.03, "all methods but RPBE": {"on_each_member's_sign": {"agree": 3, "disagree": 0}, "on_each_pair's_order": {"agree": 3, "disagree": 0}}, "all methods": {"on_each_member's_sign": {"agree": 2, "disagree": 1}, "on_each_pair's_order": {"agree": 3, "disagree": 0}}, "HSE06-D3(BJ) against r²SCAN+rVV10": {"on_each_member's_sign": {"agree": 3, "disagree": 0}, "on_each_pair's_order": {"agree": 3, "disagree": 0}, "mean_difference": -0.86, "mean_absolute_difference_as_percent_of_the_mean_size": 15.4, "mean_absolute_difference_in_changes_between_members_as_percent_of_their_mean_size": 15.2}, "rev-vdW-DF2 against r²SCAN+rVV10": {"on_each_member's_sign": {"agree": 3, "disagree": 0}, "on_each_pair's_order": {"agree": 3, "disagree": 0}, "mean_difference": -1.4, "mean_absolute_difference_as_percent_of_the_mean_size": 25.1, "mean_absolute_difference_in_changes_between_members_as_percent_of_their_mean_size": 8.6}, "RPBE against r²SCAN+rVV10": {"on_each_member's_sign": {"agree": 2, "disagree": 1}, "on_each_pair's_order": {"agree": 3, "disagree": 0}, "mean_difference": -4.89, "mean_absolute_difference_as_percent_of_the_mean_size": 87.8, "mean_absolute_difference_in_changes_between_members_as_percent_of_their_mean_size": 33.8}}}, {"quantity": "the energy of the whole removal from this site, in eV", "methods_and_checks": ["A model of a step in thermal atomic layer etching. Materials and reagents are varied systematically, so this pair needn't be a known or workable etch. Each value is the energy of its equation's right side less the left, so a large positive one is a very unfavourable step. What isn't in square brackets is a gas. Each gas is the one written molecule, though some would condense or form dimers, as those of Al and Ga do strongly. Plane-wave PAW DFT, with no zero-point terms. Learned potentials proposed the structures, r²SCAN+rVV10 converged them, and any other method is a single point on those. RPBE has no dispersion term, so can put a state that dispersion binds, as it does a large adsorbed molecule, far too high. This sort missed our check against the temperatures at which chlorosilanes and TiCl₄ begin to etch fluoride powders, which tests only an order. Over 17 cases, the energy of an atom's whole removal from one flat face in r²SCAN+rVV10 put 28 of 38 like pairs (74%) in the measured order, where the mark was 75% and chance gives 50%. Those cases rest on seven slabs, and no other ligand or sort of surface was tested. With two or more ligands on the atom, one search alone can miss a far lower form. "], "members": [{"member": "1", "note": "[surface] + Hhfac → [vacancy] + CrF₂(hfac) + HF. In r²SCAN+rVV10 the vacancy can heal by 1.5 eV. HSE06-D3(BJ) and rev-vdW-DF2 are less sure here. Its own record lists a doubt. ", "r²SCAN+rVV10": 5.6, "HSE06-D3(BJ)": 5.35, "rev-vdW-DF2": 4.47, "RPBE": 2.97}, {"member": "2", "note": "[surface] + 2 Hhfac → [vacancy] + CrF(hfac)₂ + 2 HF. In r²SCAN+rVV10 the vacancy can heal by 1.5 eV. HSE06-D3(BJ) and rev-vdW-DF2 are less sure here. Its own record lists a doubt. ", "r²SCAN+rVV10": 4.55, "HSE06-D3(BJ)": 4.37, "rev-vdW-DF2": 3.62, "RPBE": 2.38}, {"member": "3", "note": "[surface] + 3 Hhfac → [vacancy] + Cr(hfac)₃ + 3 HF. In r²SCAN+rVV10 the vacancy can heal by 1.5 eV. HSE06-D3(BJ) and rev-vdW-DF2 are less sure here. Its own record lists a doubt. ", "r²SCAN+rVV10": 3.4, "HSE06-D3(BJ)": 3.34, "rev-vdW-DF2": 2.56, "RPBE": 1.75}], "agreement": {"margin": 0.03, "all methods but RPBE": {"on_each_member's_sign": {"agree": 3, "disagree": 0}, "on_each_pair's_order": {"agree": 3, "disagree": 0}}, "all methods": {"on_each_member's_sign": {"agree": 3, "disagree": 0}, "on_each_pair's_order": {"agree": 3, "disagree": 0}}, "HSE06-D3(BJ) against r²SCAN+rVV10": {"on_each_member's_sign": {"agree": 3, "disagree": 0}, "on_each_pair's_order": {"agree": 3, "disagree": 0}, "mean_difference": -0.163, "mean_absolute_difference_as_percent_of_the_mean_size": 3.6, "mean_absolute_difference_in_changes_between_members_as_percent_of_their_mean_size": 8.6}, "rev-vdW-DF2 against r²SCAN+rVV10": {"on_each_member's_sign": {"agree": 3, "disagree": 0}, "on_each_pair's_order": {"agree": 3, "disagree": 0}, "mean_difference": -0.967, "mean_absolute_difference_as_percent_of_the_mean_size": 21.4, "mean_absolute_difference_in_changes_between_members_as_percent_of_their_mean_size": 13.2}, "RPBE against r²SCAN+rVV10": {"on_each_member's_sign": {"agree": 3, "disagree": 0}, "on_each_pair's_order": {"agree": 3, "disagree": 0}, "mean_difference": -2.15, "mean_absolute_difference_as_percent_of_the_mean_size": 47.6, "mean_absolute_difference_in_changes_between_members_as_percent_of_their_mean_size": 44.5}}}, {"quantity": "the energy of the whole removal from the bulk crystal, in eV", "methods_and_checks": ["A model of a step in thermal atomic layer etching. Materials and reagents are varied systematically, so this pair needn't be a known or workable etch. Each value is the energy of its equation's right side less the left, so a large positive one is a very unfavourable step. What isn't in square brackets is a gas. Each gas is the one written molecule, though some would condense or form dimers, as those of Al and Ga do strongly. Plane-wave PAW DFT, with no zero-point terms. Learned potentials proposed the structures, r²SCAN+rVV10 converged them, and any other method is a single point on those. RPBE has no dispersion term, so can put a state that dispersion binds, as it does a large adsorbed molecule, far too high. This sort missed our check against the temperatures at which chlorosilanes and TiCl₄ begin to etch fluoride powders, which tests only an order. Over 17 cases, the energy of an atom's whole removal from one flat face in r²SCAN+rVV10 put 28 of 38 like pairs (74%) in the measured order, where the mark was 75% and chance gives 50%. Those cases rest on seven slabs, and no other ligand or sort of surface was tested. With two or more ligands on the atom, one search alone can miss a far lower form. "], "members": [{"member": "1", "note": "[Cr's share of the crystal] + Hhfac → CrF₂(hfac) + HF. Its own record lists a doubt.", "r²SCAN+rVV10": 3.11, "HSE06-D3(BJ)": 2.85, "rev-vdW-DF2": 2.37, "RPBE": 1.45, "ωB97M-V": 3.13}, {"member": "2", "note": "[Cr's share of the crystal] + 2 Hhfac → CrF(hfac)₂ + 2 HF. Its own record lists a doubt.", "r²SCAN+rVV10": 2.06, "HSE06-D3(BJ)": 1.87, "rev-vdW-DF2": 1.52, "RPBE": 0.86, "ωB97M-V": 2.11}, {"member": "3", "note": "[Cr's share of the crystal] + 3 Hhfac → Cr(hfac)₃ + 3 HF. HSE06-D3(BJ) is less sure here. Its own record lists a doubt.", "r²SCAN+rVV10": 0.91, "HSE06-D3(BJ)": 0.83, "rev-vdW-DF2": 0.46, "RPBE": 0.22, "ωB97M-V": 0.97}], "agreement": {"margin": 0.03, "all methods but RPBE": {"on_each_member's_sign": {"agree": 3, "disagree": 0}, "on_each_pair's_order": {"agree": 3, "disagree": 0}}, "all methods": {"on_each_member's_sign": {"agree": 3, "disagree": 0}, "on_each_pair's_order": {"agree": 3, "disagree": 0}}, "HSE06-D3(BJ) against r²SCAN+rVV10": {"on_each_member's_sign": {"agree": 3, "disagree": 0}, "on_each_pair's_order": {"agree": 3, "disagree": 0}, "mean_difference": -0.177, "mean_absolute_difference_as_percent_of_the_mean_size": 8.7, "mean_absolute_difference_in_changes_between_members_as_percent_of_their_mean_size": 8.2}, "rev-vdW-DF2 against r²SCAN+rVV10": {"on_each_member's_sign": {"agree": 3, "disagree": 0}, "on_each_pair's_order": {"agree": 3, "disagree": 0}, "mean_difference": -0.577, "mean_absolute_difference_as_percent_of_the_mean_size": 28.5, "mean_absolute_difference_in_changes_between_members_as_percent_of_their_mean_size": 13.2}, "ωB97M-V against r²SCAN+rVV10": {"on_each_member's_sign": {"agree": 3, "disagree": 0}, "on_each_pair's_order": {"agree": 3, "disagree": 0}, "mean_difference": 0.0433, "mean_absolute_difference_as_percent_of_the_mean_size": 2.1, "mean_absolute_difference_in_changes_between_members_as_percent_of_their_mean_size": 1.8}, "RPBE against r²SCAN+rVV10": {"on_each_member's_sign": {"agree": 3, "disagree": 0}, "on_each_pair's_order": {"agree": 3, "disagree": 0}, "mean_difference": -1.18, "mean_absolute_difference_as_percent_of_the_mean_size": 58.4, "mean_absolute_difference_in_changes_between_members_as_percent_of_their_mean_size": 44.1}}}]}